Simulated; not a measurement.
{"formula": "Co2Ni2Pt3", "space_group": "C2/m", "property": "magnetic ground state among collinear orders", "method": {"name": "r²SCAN", "program": "dft", "known_error": "On metals of V to Ni other than oxides and halides in our tests, it told rightly whether a magnet has a net moment or is an antiferromagnet in 82 of 96, made strong magnets' net moments 14% too large on average, and gave moments to 13 of 22 that have no magnetic order. Its competing phases and elements may have used any of our builds. Put on one zero, their energies agreed within 0.13 meV per atom in nine of ten, but about one magnetic run in fifty ended in another state."}, "notes": ["The moments are spins alone, and a site's is that within a sphere whose radius is about 0.4 of its atom's shortest bond.", "A label such as Pt1 counts that element's sites, in the structure's order.", "The values with spin–orbit coupling rest on a further run, with no atom moved and the spins started along c. All the others leave it out.", "Moments that are too large can reverse the polarisation's sign, as they do in iron.", "r²SCAN puts the magnetic metals Cr, Fe and Co too low in energy beside many of their compounds, so one that has been made can seem unstable, most of all where that element is among its competing phases.", "In our tests r²SCAN made most magnetic metals' net moments too large, a few by over half. A weak moment can be several times too large, and even a large one may not be real."], "caution": "Some of these results are doubtful; see the notes after them.", "values": {"magnetic_order": "ferromagnetic", "kind_of_order_is_decided_in_this_method": true, "net_moment_μB_per_formula_unit": 6.61, "magnetisation_T": 0.86, "site_moments_μB": {"Co": 2.15, "Ni": 0.87, "Pt1": 0.26, "Pt2": 0.33}, "spin_polarisation_at_fermi_level_percent": -62, "with_spin_orbit": {"sizes_of_spin_moments_μB": {"Co": 2.15, "Ni": 0.86, "Pt": 0.29}, "net_spin_moment_μB_per_formula_unit": 6.52}, "without_it_on_the_same_k_points": {"sizes_of_spin_moments_μB": {"Co": 2.15, "Ni": 0.87, "Pt": 0.31}, "net_spin_moment_μB_per_formula_unit": 6.61}, "list_of_orders": [{"order": "parallel spins", "energy_meV_per_magnetic_atom": 0}, {"order": "spins opposed in none of the Co–Co pairs at 2.39 Å, none of the Co–Ni pairs at 2.44 Å and all of the Ni–Ni pairs at 4.44 Å", "energy_meV_per_magnetic_atom": 12.7}, {"order": "spins opposed in none of the Co–Co pairs at 2.39 Å, all of the Co–Ni pairs at 2.44 Å and all of the Ni–Ni pairs at 4.44 Å (0.6 μB on Ni)", "energy_meV_per_magnetic_atom": 95}, {"order": "spins opposed in all of the Co–Co pairs at 2.39 Å, none of the Co–Ni pairs at 2.44 Å and all of the Ni–Ni pairs at 4.44 Å", "energy_meV_per_magnetic_atom": 114}]}, "structure": {"cell": {"a": 9.136, "b": 2.749, "c": 7.159, "beta": 92.36}, "sites": [["Co", "4i", 0.1459, 0, 0.4626], ["Ni", "4i", 0.4589, 0, 0.3034], ["Pt", "2a", 0, 0, 0], ["Pt", "4i", 0.2676, 0, 0.8214]], "relaxed_in": "r²SCAN", "starting_structure": "a calculated one from the Alexandria database"}, "ground_state": {"method": "r²SCAN", "program": "dft", "energy_above_hull_meV_per_atom": 90}, "notes_on_the_results": {"notes": ["By their coarse meshes of k-points, the list's energies can be several meV off.", "The polarisation is averaged over about 0.1 eV, and is negative since it favours the minority spin.", "This is the lowest state found from 24 collinear starts. The list's distances and energies, per Co or Ni atom, are from rougher runs with fewer k-points, on the structure relaxed from parallel spins. With the two compared states relaxed and with the full k-points, the best other state lies 12.3 meV per Co or Ni atom higher. The list leaves out further states, from +98 up."]}}